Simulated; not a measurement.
{"formula": "Ca2Ag7Al3", "space_group": "P2/m", "property": "electric field gradients and quadrupole couplings", "method": {"name": "r²SCAN", "program": "dft", "known_error": "In our tests on 74 crystals, 83 quadrupole couplings of various elements lay typically 10% from the measured ones, and within 25% four times in five, though small ones can be far off."}, "notes": ["The gradients are for atoms at rest. Vzz is the tensor's principal value of largest size. A coupling is the size of eQVzz/h, for the isotope's tabulated quadrupole moment Q (Stone, IAEA, INDC(NDS)-0833, 2021). A site's number counts its element's sites in the structure's order."], "caution": "Some of these results are doubtful; see the notes after them.", "values": {"sites": {"Ca": {"Vzz_1e21_V_per_m2": 1.9, "asymmetry": 0.33, "isotope": "43Ca", "quadrupole_coupling_size_MHz": 1.87, "highest_NQR_line_MHz": 0.397}, "Ag1": {"Vzz_1e21_V_per_m2": 7.91, "asymmetry": 0.27}, "Ag2": {"Vzz_1e21_V_per_m2": 8.23, "asymmetry": 0.41}, "Ag3": {"Vzz_1e21_V_per_m2": 5.91, "asymmetry": 0.19}, "Ag4": {"Vzz_1e21_V_per_m2": -5.7, "asymmetry": 0.93}, "Ag5": {"Vzz_1e21_V_per_m2": 5.01, "asymmetry": 0.83}, "Al1": {"Vzz_1e21_V_per_m2": 1.27, "asymmetry": 0.66, "Vzz_axis": "at 83° to its shortest bond (to Ag)", "isotope": "27Al", "quadrupole_coupling_size_MHz": 4.5, "highest_NQR_line_MHz": 1.26}, "Al2": {"Vzz_1e21_V_per_m2": 1.05, "asymmetry": 0.47, "Vzz_axis": "at 85° to its shortest bond (to Ag)", "isotope": "27Al", "quadrupole_coupling_size_MHz": 3.72, "highest_NQR_line_MHz": 1.07}}}, "structure": {"cell": {"a": 5.643, "b": 4.513, "c": 9.342, "beta": 90.73}, "sites": [["Ca", "2m", 0.2378, 0, 0.7505], ["Ag", "1b", 0, 0.5, 0], ["Ag", "1e", 0.5, 0.5, 0], ["Ag", "1f", 0, 0.5, 0.5], ["Ag", "2m", 0.2532, 0, 0.0967], ["Ag", "2m", 0.2784, 0, 0.4105], ["Al", "1h", 0.5, 0.5, 0.5], ["Al", "2n", 0.2488, 0.5, 0.2498]], "relaxed_in": "r²SCAN", "starting_structure": "a guess, made by putting other elements into another crystal's structure, and relaxing or resizing it with learned potentials"}, "ground_state": {"method": "r²SCAN", "program": "dft", "energy_above_hull_meV_per_atom": 1, "magnetic_order": "none"}, "notes_on_the_results": {"notes": ["By Löwdin's projections, Al1's p orbital along the axis of Vzz holds 0.95 electrons, and the two across it 0.91 each on average; Al2's p orbital along the axis of Vzz holds 0.97 electrons, and the two across it 0.94 each on average. These counts move charge from anions to cations, so they compare only between sites with like neighbours, and to about 0.03 electron. In our tests an imbalance of under 0.2 electron followed the gradient poorly.", "At Ca, Ag1, Ag2, Ag3, Ag4 and Ag5, a coarser mesh of k-points may change the gradient by up to a quarter, or by 0.04 × 10²¹ V/m² where it is small.", "Where the asymmetry is near 1, Vzz's sign and axis say little."]}, "run_times": {"this_property": ["r²SCAN single point with electric field gradients, 2 runs (12 atoms): 12 s (378 k-points) and 28 s (792 k-points) on 16 vCPUs (AMD EPYC).", "r²SCAN single point (12 atoms, 378 k-points): 19 s on 16 vCPUs (AMD EPYC).", "Together these used 16 vCPU-minutes."]}}